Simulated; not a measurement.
{"formula": "MoCrRh4", "space_group": "Amm2", "property": "magnetic moments under pressure", "method": {"name": "r²SCAN, from cells of slightly less and more volume with the shape and atoms relaxed, at 0 K", "program": "dft", "known_error": "In our tests of r²SCAN on three strongly magnetic metals, the net moment's fall with pressure was within 12% of the measured one in two of them, but three times too small in YFe₂, and in 29 crystals whose d ln m/d ln V was 1 or more, another meta-GGA found no magnetic order in half, and typically differed by a factor of two in the rest."}, "notes": ["The remaining notes are on the crystal's structure and ground state.", "r²SCAN puts the magnetic metals Cr, Fe and Co too low in energy beside many of their compounds, so one that has been made can seem unstable, most of all where that element is among its competing phases.", "r²SCAN can give a metal moments that are too large, or that the real one lacks, and can choose the wrong order."], "values": {"log_moment_slope_with_log_volume": 1.95, "hydrostatic_bulk_modulus_GPa": 247}, "structure": {"cell": {"a": 4.333, "b": 2.731, "c": 14.056}, "sites": [["Mo", "2a", 0, 0, 0], ["Cr", "2b", 0.5, 0, 0.2223], ["Rh", "2a", 0, 0, 0.3352], ["Rh", "2a", 0, 0, 0.6697], ["Rh", "2b", 0.5, 0, 0.5569], ["Rh", "2b", 0.5, 0, 0.8858]], "relaxed_in": "r²SCAN", "starting_structure": "a calculated one from the Alexandria database"}, "ground_state": {"method": "r²SCAN", "program": "dft", "energy_above_hull_meV_per_atom": 57, "magnetic_order": "antiferromagnetic"}, "notes_on_the_results": {"notes": ["With 2% less and more volume (steps of 0.02 in ln V), and the shape and atoms relaxed, in the same magnetic order, the pressure changes by +5.19 and −4.70 GPa, which is a bulk modulus of 247 GPa. Each 1% of volume changes a by 0.31%, b by 0.35% and c by 0.33%.", "The integral of the spin density's size, which is 0.55 μB per atom, changes by −4.03% when squeezed and by +3.79% when stretched, so d ln m/d ln V is 1.95."]}, "run_times": {"this_property": ["r²SCAN relaxation in a fixed cell, 9 runs (12 atoms, 540 k-points, spin-polarised): from 41 s (2 steps) to 3.2 min (4 steps) on 16 vCPUs, summing to 18 min."]}}